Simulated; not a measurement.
{"formula": "BiSCl", "space_group": "Pnma", "property": "relaxed structure and ground state", "method": {"name": "PBE+D3", "program": "dft", "in_general": "The crystal is relaxed with density functional theory in a plane-wave PAW code, using PBE+D3, with spin. That is PBE, a GGA functional, with the D3(BJ) correction for dispersion forces. DFT starts from a learned potential's guess (PET-MAD or PET-OMat) where that lies near the starting structure, and from the starting structure too where the guess goes far. A few collinear magnetic orders are tried wherever a moment survives, and the relaxation keeps the starting symmetry unless such an order lowers it. All this is at 0 K, for perfectly ordered crystals, without zero-point energy, spin–orbit coupling or a Hubbard U.", "caveats": ["Spin–orbit coupling, which is left out, may narrow this gap. In our tests on 266 insulators with bismuth, pooled over methods from PBE and r²SCAN to hybrids and G₀W₀, it took 0.45 eV off the gap in the median, and up to 1.7."]}, "values": {"volume_Å3_per_atom": 25.31, "density_g_per_cm3": 6.05, "formation_energy_eV_per_atom": -0.763, "band_gap_eV": 1.8, "least_direct_gap_eV": 1.89, "magnetic_order": "none"}, "structure": {"cell": {"a": 7.792, "b": 3.991, "c": 9.769}, "sites": [["Bi", "4c", 0.1436, 0.25, 0.1351], ["S", "4c", 0.322, 0.25, 0.4483], ["Cl", "4c", 0.0157, 0.25, 0.6874]], "relaxed_in": "PBE+D3", "starting_structure": "a measured one from the Crystallography Open Database", "before_relaxation": {"space_group": "Pnma", "cell": {"a": 7.751, "b": 3.995, "c": 9.992}, "sites": [["Bi", "4c", 0.1397, 0.25, 0.1323], ["S", "4c", 0.3214, 0.25, 0.4514], ["Cl", "4c", 0.0194, 0.25, 0.6927]]}}, "measured": ["Measured at an unlisted temperature: a = 7.751 Å, b = 3.995 Å and c = 9.992 Å (Voutsas and Rentzeperis, Zeitschrift für Kristallographie 152, 109, 1980; COD 8103601). The relaxed volume is 1.8% smaller. In the measured cell, the relaxed fractional coordinates put every atom within 0.06 Å of its measured place."], "notes_on_the_results": {"notes": ["Relaxed BiSCl: space group Pnma, 12 atoms in the primitive cell, 25.31 Å³ per atom, 6.05 g/cm³", "Neighbours: Bi has 4 S (1 at 2.64, 2 at 2.72 and 1 at 3.36 Å) and 4 Cl (2 at 2.92 and 2 at 3.36 Å). S has 4 Bi (1 at 2.64, 2 at 2.72 and 1 at 3.36 Å). Cl has 4 Bi (2 at 2.92 and 2 at 3.36 Å, the nearest two 86° apart). The shortest Bi–Bi distance is 3.99 Å.", "The strongest bonds, judged by their lengths, form chains, and the shortest contact between those is S–Cl at 3.34 Å.", "Formation energy: −0.763 eV per atom, from rhombohedral Bi (space group R-3m), orthorhombic S₈ (space group Fddd) and Cl₂ molecules.", "Magnetism: no moments survive from a start with parallel spins.", "Band gap (PBE+D3): 1.80 eV, indirect, from a point near k = (0, 0.19, 0) to Γ. At their nearest, the two edges' k-points lie 0.30 Å⁻¹ apart. The least direct gap is 1.89 eV, at Γ. Spin–orbit coupling, which is left out, may narrow this gap. In our tests on 266 insulators with bismuth, pooled over methods from PBE and r²SCAN to hybrids and G₀W₀, it took 0.45 eV off the gap in the median, and up to 1.7. Here k is in the reciprocal axes of the conventional cell."]}, "run_times": {"this_calculation": ["PBE+D3 single point (12 atoms, 36 k-points, spin-polarised): 7 s on 4 vCPUs (AMD EPYC).", "PBE+D3 relaxation (12 atoms, 36 k-points, 10 steps): 13 s on 4 vCPUs (AMD EPYC).", "PBE+D3 relaxation (12 atoms, 126 k-points, 2 steps): 10 s on 16 vCPUs (AMD EPYC).", "PBE+D3 single point with band energies, 3 runs (12 atoms, 36 k-points): from 5 s (bands at 10 k-points) to 11 s (bands at 68 k-points) on 4 vCPUs (AMD EPYC), summing to 25 s.", "s-dftd3, D3 dispersion energies at several volumes (12 atoms): 1 s on 4 vCPUs (AMD EPYC).", "Together these used 5.7 vCPU-minutes."]}}